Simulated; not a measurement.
{"formula": "AgInF6", "space_group": "R-3", "property": "band gap", "method": {"name": "HSE06, without phonons or spin–orbit coupling", "program": "dft", "known_error": "We have no test on such magnets, and in our tests on 44 magnetic insulators of 3d metals HSE06 missed the measured gap by 0.7 eV on average."}, "notes": ["Whether the gap is direct is judged in the zone of the magnetic cell, which is twice as large as the crystal's primitive cell and folds its bands.", "HSE06 with spin–orbit coupling isn't set up here for magnets.", "Spin–orbit coupling, which is left out, may change this gap.", "The remaining notes are on the crystal's structure and ground state.", "r²SCAN can choose the wrong magnetic order, or give one to a crystal that really has none."], "structure": {"cell": {"a": 5.139, "c": 14.564}, "sites": [["Ag", "3a", 0, 0, 0], ["In", "3b", 0, 0, 0.5], ["F", "18f", 0.0025, 0.3459, 0.7504]], "relaxed_in": "r²SCAN", "starting_structure": "a calculated one from the Alexandria database"}, "values": {"band_gap_eV": 2.85, "gap_type": "indirect, but nearly direct", "least_direct_gap_eV": 2.88, "band_gap_with_spin_orbit_eV": null}, "ground_state": {"method": "r²SCAN", "program": "dft", "energy_above_hull_meV_per_atom": 41, "band_gap_eV": 1.36, "magnetic_order": "antiferromagnetic"}, "run_times": {"this_property": ["HSE06 single point (16 atoms, 32 k-points, spin-polarised): 18 s on 16 vCPUs (AMD EPYC)."]}}